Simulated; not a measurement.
{"formula": "C16H12O10", "space_group": "P-1", "property": "orbital make-up of the electronic states", "method": {"name": "r²SCAN+rVV10, with Löwdin's projections of the states", "program": "our DFT code", "known_error": "In our tests on 61 crystals, our DFT code and VASP agreed within 0.05 eV on a centre and 1 point on a share nine times in ten, but another choice of orbitals often changes a share by 10 to 60% of itself, and typically moves a centre by 0.1 eV, or by 0.3 for an early metal's d and 0.7 for a metal's p."}, "notes": ["Our DFT code projects the states on free atoms' orbitals, made orthogonal by Löwdin's method, and our own script averages over energy, so counts and shares are approximate.", "A shell's centre is the mean energy of the middle 80% of its filled states, over all its element's atoms, and its marks are the means around their 10% and 90% points. Its count includes its share of the bonds, so a formally empty shell has one too.", "Energies are from the valence-band top, and states are counted down to −12 eV. A shell may have gaps between its marks, so its centre is a mean and needn't be a level. Weight in a distant band can pull a mark far out, and the centre too.", "The shares of the highest filled and the lowest empty state are means over any states that are degenerate with them. Those within 0.3 eV can differ, since a flatter band nearby can outweigh that state.", "The rest of the states lies in shells that aren't named, such as most elements' outer s, or in no orbital, as between the atoms.", "The remaining notes are on the crystal's structure and ground state.", "In a crystal of molecules, the gap in r²SCAN+rVV10 was typically 35 to 45% narrower than by G₀W₀ in our tests."], "caution": "Some of these results are doubtful; see the notes after them.", "values": {"filled_shells": {"C 2p": {"electrons_per_atom": 2.5, "centre_eV": -5.28, "lower_mark_eV": -9.9, "upper_mark_eV": -1.2}, "H 1s": {"electrons_per_atom": 0.5, "centre_eV": -6.68, "lower_mark_eV": -10.6, "upper_mark_eV": -3.7}, "O 2p": {"electrons_per_atom": 4.6, "centre_eV": -4.29, "lower_mark_eV": -8.8, "upper_mark_eV": -1.4}}, "shares_within_0.3_eV_of_the_valence_band_top_percent": {"C 2p": 73, "O 2p": 26, "the rest": 1}, "shares_within_0.3_eV_of_the_conduction_band_bottom_percent": {"C 2p": 79, "O 2p": 17, "the rest": 4}, "shares_of_the_highest_filled_state_percent": {"C 2p": 75, "O 2p": 24, "the rest": 1}, "shares_of_the_lowest_empty_state_percent": {"C 2p": 80, "O 2p": 16, "the rest": 4}}, "structure": {"cell": {"a": 7.363, "b": 8.537, "c": 12.769, "alpha": 73.22, "beta": 72.68, "gamma": 71.48}, "sites": [["C", "2i", 0.0214, 0.2499, 0.4559], ["C", "2i", 0.1019, 0.1159, 0.6407], ["C", "2i", 0.1335, 0.1078, 0.5293], ["C", "2i", 0.21, 0.9886, 0.7108], ["C", "2i", 0.2048, 0.7194, 0.9165], ["C", "2i", 0.2167, 0.8828, 0.9058], ["C", "2i", 0.2449, 0.4196, 0.0217], ["C", "2i", 0.2443, 0.5973, 0.0121], ["C", "2i", 0.2604, 0.9272, 0.9903], ["C", "2i", 0.2703, 0.972, 0.4876], ["C", "2i", 0.2893, 0.6396, 0.097], ["C", "2i", 0.2964, 0.8048, 0.086], ["C", "2i", 0.3518, 0.8548, 0.67], ["C", "2i", 0.3478, 0.8489, 0.1756], ["C", "2i", 0.3782, 0.8461, 0.5586], ["C", "2i", 0.471, 0.2948, 0.4864], ["H", "2i", 0.0017, 0.7761, 0.3281], ["H", "2i", 0.0064, 0.6497, 0.693], ["H", "2i", 0.1665, 0.6853, 0.8519], ["H", "2i", 0.1708, 0.4347, 0.8116], ["H", "2i", 0.2339, 0.4302, 0.6827], ["H", "2i", 0.2651, 0.0566, 0.9803], ["H", "2i", 0.2945, 0.9678, 0.4005], ["H", "2i", 0.2928, 0.2, 0.1223], ["H", "2i", 0.2671, 0.4898, 0.4501], ["H", "2i", 0.3188, 0.5448, 0.171], ["H", "2i", 0.4443, 0.7596, 0.7219], ["H", "2i", 0.4342, 0.7429, 0.3145], ["O", "2i", 0.0709, 0.2417, 0.3501], ["O", "2i", 0.1066, 0.634, 0.5071], ["O", "2i", 0.1269, 0.4742, 0.7413], ["O", "2i", 0.1751, 0.0133, 0.817], ["O", "2i", 0.2166, 0.3685, 0.9491], ["O", "2i", 0.2826, 0.3205, 0.1173], ["O", "2i", 0.3471, 0.9917, 0.1776], ["O", "2i", 0.3652, 0.397, 0.4156], ["O", "2i", 0.3956, 0.7157, 0.2551], ["O", "2i", 0.4449, 0.3136, 0.5824]], "relaxed_in": "r²SCAN+rVV10", "starting_structure": "a measured one from the Crystallography Open Database"}, "ground_state": {"method": "r²SCAN+rVV10", "program": "our DFT code", "energy_above_hull_meV_per_atom": 159, "magnetic_order": "none"}, "notes_on_the_results": {"notes": ["What a shell has below the lowest energy that is counted, as in the 2s bands of N, O and F, is left out, so its count can be short. That limit may run through a band here, so the marks and centres of H 1s may depend on it.", "The remaining notes are on the crystal's structure and ground state.", "Its volume ends 6% smaller than in the measured structure from which it began. The calculation leaves out thermal and zero-point expansion."]}, "run_times": {"this_property": ["Our DFT code, r²SCAN+rVV10 single point with density of states (76 atoms, 48 k-points, 315-point k-mesh for the density of states): 7.2 min on 16 vCPUs (Intel Xeon)."]}}